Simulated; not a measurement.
{"formula": "TlHgCl3", "space_group": "Pnma", "property": "relaxed structure and ground state", "method": {"name": "r²SCANh", "program": "dft", "in_general": "The crystal is relaxed with density functional theory in a plane-wave PAW code, using r²SCANh, a hybrid of r²SCAN with a tenth of exact exchange, with spin. DFT starts from a learned potential's guess (PET-MAD or PET-OMat) where that lies near the starting structure, and from the starting structure too where the guess goes far. A few collinear magnetic orders are tried wherever a moment survives, and the relaxation keeps the starting symmetry unless such an order lowers it. All this is at 0 K, for perfectly ordered crystals, without zero-point energy, spin–orbit coupling, a Hubbard U or long-range dispersion forces. Here r²SCAN relaxes each crystal first and searches its magnetic orders. r²SCANh then relaxes it again on a coarser k-mesh, and its energy is corrected to the usual mesh by the change that r²SCAN shows between the two. That leaves an error of about 2 meV per atom in an insulator, and up to 20 in a metal. Where both functionals give a crystal no moments and a gap of over 0.15 eV, and r²SCAN shows that the coarser mesh displaces its structure, that is corrected in the same way.", "caveats": ["Spin–orbit coupling, which is left out, may narrow this gap. In our tests on 202 insulators with thallium, pooled over methods from PBE and r²SCAN to hybrids and G₀W₀, it took 0.15 eV off the gap in the median, and up to 1.0."]}, "structure": {"cell": {"a": 9.287, "b": 4.385, "c": 14.063}, "sites": [["Tl", "4c", 0.0458, 0.25, 0.164], ["Hg", "4c", 0.3288, 0.25, 0.9538], ["Cl", "4c", 0.2308, 0.25, 0.7974], ["Cl", "4c", 0.3444, 0.25, 0.5165], ["Cl", "4c", 0.4545, 0.25, 0.103]], "relaxed_in": "r²SCANh", "starting_structure": "a calculated one from the Materials Project", "before_relaxation": {"space_group": "Pnma", "cell": {"a": 9.248, "b": 4.37, "c": 14.073}, "sites": [["Tl", "4c", 0.048, 0.25, 0.1662], ["Hg", "4c", 0.3273, 0.25, 0.9534], ["Cl", "4c", 0.2277, 0.25, 0.7953], ["Cl", "4c", 0.3445, 0.25, 0.5162], ["Cl", "4c", 0.4571, 0.25, 0.1034]]}}, "values": {"volume_Å3_per_atom": 28.63, "density_g_per_cm3": 5.93, "formation_energy_eV_per_atom": -0.99, "band_gap_eV": 3.79, "least_direct_gap_eV": 3.79, "magnetic_order": "none"}, "notes_on_the_results": {"notes": ["Relaxed TlHgCl₃: space group Pnma, 20 atoms in the primitive cell, 28.63 Å³ per atom, 5.93 g/cm³", "Neighbours: Tl has 8 Cl at 3.15 to 3.55 Å [1 more Cl at 3.89 Å]. Hg has 6 Cl (2 at 2.38 to 2.40 and 4 at 2.86 to 3.08 Å, the nearest two 173° apart). Cl1 has 1 Hg at 2.38 Å and 4 Tl (2 at 3.42 and 2 at 3.55 Å). Cl2 has 2 Hg at 2.86 Å (100° apart) and 3 Tl (1 at 3.15 and 2 at 3.19 Å). Cl3 has 3 Hg (1 at 2.40 and 2 at 3.08 Å) and 1 Tl at 3.39 Å. The shortest Tl–Hg distance is 3.96 Å.", "Formation energy: −0.990 eV per atom, from hcp Tl (space group P6_3/mmc), bcc Hg (space group Im-3m; r²SCANh puts this form 12 meV per atom lower than α-Hg) and Cl₂ molecules.", "Magnetism: no moments.", "r²SCAN had relaxed the crystal to 28.53 Å³ per atom.", "Band gap (r²SCANh): 3.79 eV, direct, at the zone-boundary point k = (0, 0, 0.5). The valence bands are as high at a point near k = (0.25, 0, 0), to within 0.01 eV. Spin–orbit coupling, which is left out, may narrow this gap. In our tests on 202 insulators with thallium, pooled over methods from PBE and r²SCAN to hybrids and G₀W₀, it took 0.15 eV off the gap in the median, and up to 1.0. On this structure r²SCAN's gap is 3.13 eV, and direct. Here k is in the reciprocal axes of the conventional cell."]}, "run_times": {"this_calculation": ["r²SCAN single point, 3 runs (20 atoms): from 5 s (6 k-points) to 16 s (72 k-points) on 4 vCPUs (AMD EPYC), summing to 36 s.", "r²SCAN relaxation, 2 runs (20 atoms): 16 s (72 k-points, 2 steps) and 20 s (16 k-points, 10 steps) on 16 vCPUs (Intel Xeon).", "r²SCANh relaxation (20 atoms, 6 k-points, 6 steps): 33 s on 16 vCPUs (AMD EPYC).", "r²SCAN single point with band energies, 2 runs (20 atoms, 16 k-points): 8 s (bands at 25 k-points) and 17 s (bands at 61 k-points) on 16 vCPUs (AMD EPYC).", "r²SCAN single point with band energies (20 atoms, 16 k-points, bands at 15 k-points): 13 s on 4 vCPUs (AMD EPYC).", "r²SCANh single point with band energies (20 atoms, 12 k-points, bands at 4 k-points): 45 s on 32 vCPUs (Intel Xeon).", "Together these used 52 vCPU-minutes."]}}